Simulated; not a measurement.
{"formula": "PbTeO3", "space_group": "P4_1", "property": "refractive index and optical absorption", "method": {"name": "r²SCAN by independent particles, moved to HSE06's gap, without excitons, local fields, phonons or spin–orbit coupling", "program": "dft", "known_error": "In our tests on 54 crystals with direct gaps over 1.2 eV, it missed the refractive index measured below the gap by 3% on average, while Abbe numbers were about a quarter too high, and absorption near the edge was often only half the measured."}, "notes": ["If p, d or f levels of Pb and Te form a band edge, spin–orbit coupling mixes them, which can brighten a weak or forbidden transition, though not one that parity forbids.", "The onsets share the error of HSE06's gap. In our tests on 56 compounds of Tl, Pb or Bi, HSE06 without spin–orbit coupling missed the measured gap by 0.5 eV on average, and was usually too wide.", "Coordinates of k are in the reciprocal axes of the conventional cell.", "The remaining notes are on the crystal's structure and ground state.", "The gap in r²SCAN is typically 20 to 30% too narrow, by our tests.", "With spin–orbit coupling a gap in r²SCAN is usually too narrow, so it needn't be nearer the real one than the gap without."], "caution": "Some of these results are doubtful; see the notes after them.", "structure": {"cell": {"a": 5.363, "c": 11.998}, "sites": [["Pb", "4a", 0.2442, 0.2441, 0], ["Te", "4a", 0.2497, 0.2562, 0.4913], ["O", "4a", 0.018, 0.6143, 0.3387], ["O", "4a", 0.0634, 0.8801, 0.9521], ["O", "4a", 0.1215, 0.4773, 0.5976]], "relaxed_in": "r²SCAN", "starting_structure": "a calculated one from the Materials Project"}, "values": {"refractive_index_at_long_wavelengths": 2.2, "electronic_permittivity": 4.84, "refractive_index_at_589_nm": 2.29, "refractive_index_at_589_nm_by_polarisation": {"across c": 2.3, "along c": 2.26}, "birefringence_at_long_wavelengths": 0.039, "birefringence_at_589_nm": 0.047, "abbe_number": 18, "onset_of_direct_absorption_at_1_per_μm_eV": 4.14, "onset_above_band_gap_eV": 0.31, "onset_of_direct_absorption_at_10_per_μm_eV": 4.27, "direct_absorption_at_589_nm_per_μm": 0, "efficiency_of_an_ideal_solar_cell_0.5_μm_thick_by_direct_absorption_percent": 0.0}, "measured": ["Measured on PbTeO3 (plumbotellurite, α, orthorhombic): refractive index 2.23 (at 589 nm)."], "ground_state": {"method": "r²SCAN", "program": "dft", "energy_above_hull_meV_per_atom": 0, "magnetic_order": "none"}, "notes_on_the_results": {"notes": ["Every transition is moved up by 0.66 eV, which makes the least direct gap 4.13 eV, as in HSE06. The band gap in HSE06 is 3.82 eV, and without phonons nothing is absorbed between the two.", "The transition across r²SCAN's least direct gap, at a point near k = (0.2, 0.19, 0), is weak: its Kane energy 2|p|²/m is 0.46 eV, as a mean over polarisations (0.60 across c and 0.18 along c). The first transition at that point whose mean Kane energy is 1 eV or more lies 0.59 eV higher.", "The polarisations' onsets lie close together: their spread, from where one reaches 1 per μm to where all do, is 0.04 eV.", "Up to 11 eV, the mean ε₂, smoothed, has peaks of 5.2 at 4.7 eV, 6.9 at 6.0 eV and 5.6 at 8.5 eV.", "Spin–orbit coupling, which is left out, narrows the least direct gap by 0.30 eV, and may move the onsets by as much."]}, "run_times": {"this_property": ["HSE06 single point with band energies (20 atoms, 16 k-points, bands at 6 k-points): 56 s on 16 vCPUs (AMD EPYC).", "r²SCAN single point with independent-particle optics, 2 runs (20 atoms, 64 k-points): 36 s (1 k-point for the optics, 35 empty bands) and 12 min (70 empty bands) on 4 vCPUs (AMD EPYC).", "Together these used 65 vCPU-minutes."]}}